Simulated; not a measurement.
{"formula": "Cs2Sn2Te2Se", "space_group": "C2/m", "property": "effective masses", "method": {"name": "r²SCAN+rVV10 without spin–orbit coupling or phonons, as the bare bands' conductivity masses, averaged over each edge's carriers at 300 K", "program": "The DFT code and BoltzTraP2 26.3.1", "known_error": "In our tests against HSE06 with spin–orbit coupling, r²SCAN's mean masses were 8% off for the electrons of 12 semiconductors and 13% off for the holes of nine, which were mostly too light."}, "notes": ["A carrier's mass is the harmonic mean over directions.", "The distance to the next band is the least at one k-point, among the states within 0.1 eV of the edge.", "Spin–orbit coupling on its heavy atoms can change the masses markedly.", "Coordinates of k are in the reciprocal axes of the conventional cell."], "caution": "The crystal's structure or ground state is in some doubt; see the notes after the results.", "structure": {"cell": {"a": 14.424, "b": 4.296, "c": 10.539, "beta": 122.56}, "sites": [["Cs", "4i", 0.4608, 0, 0.6966], ["Sn", "4i", 0.2161, 0, 0.1025], ["Te", "4i", 0.1914, 0, 0.6724], ["Se", "2a", 0, 0, 0]], "relaxed_in": "r²SCAN+rVV10", "starting_structure": "a calculated one from the Alexandria database"}, "values": {"electron_mass_mₑ": 1.8, "electron_masses_by_direction_mₑ": {"along b": 1.3, "at 12° from the normal to the bc plane": 1.6, "at 12° from c": 4.6}, "electron_density_of_states_mass_mₑ": 2.9, "effective_density_of_conduction_states_at_300_K_per_cm3": 1.2e+20, "conduction_bottom_at": "zone-boundary point k = (0.5, 0.5, −0.5)", "distance_to_the_next_conduction_band_eV": 1.15, "hole_mass_mₑ": 0.4, "hole_masses_by_direction_mₑ": {"at 4° from a": 0.29, "along b": 0.32, "at 4° from the normal to the ab plane": 1.1}, "hole_density_of_states_mass_mₑ": 0.74, "effective_density_of_valence_states_at_300_K_per_cm3": 1.6e+19, "valence_top_at": "near k = (0, 0.07, 0)", "distance_to_the_next_valence_band_eV": 1.04}, "ground_state": {"method": "r²SCAN+rVV10", "program": "dft", "energy_above_hull_meV_per_atom": 39, "magnetic_order": "none"}, "notes_on_the_results": {"notes": ["The remaining notes are on the crystal's structure and ground state.", "In r²SCAN+rVV10, a gap as narrow as this crystal's is often half the real one, or less."]}, "run_times": {"this_property": ["r²SCAN+rVV10 single point with band energies, 6 runs (7 atoms, 108 k-points): from 6 s (bands at 127 k-points) to 21 s (bands at 277 k-points) on 16 vCPUs, summing to 72 s.", "r²SCAN+rVV10 single point with band energies (7 atoms, 108 k-points, bands at 1 k-point): 15 s on 4 vCPUs (Intel Xeon).", "BoltzTraP2, band interpolation and Boltzmann transport (7 atoms, 2 bands, 682 irreducible k-points): 21 s on 4 vCPUs (AMD EPYC).", "Together these used 22 vCPU-minutes."]}}